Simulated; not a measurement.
{"formula": "LaGaOS2", "space_group": "Pca2_1", "property": "band gap", "method": {"name": "HSE06, without phonons or spin–orbit coupling, but for the values that name the coupling", "program": "dft", "known_error": "In our tests on 150 semiconductors to which it gave 1 to 4 eV, HSE06 missed the measured gap by 0.3 eV on average, and was up to about 1 eV too narrow in ionic ones."}, "caution": "The crystal's structure or ground state is in some doubt; see the notes after the results.", "values": {"band_gap_eV": 3.57, "gap_type": "direct", "valence_top_at": "Γ", "conduction_bottom_at": "Γ", "least_direct_gap_eV": 3.57, "band_gap_with_spin_orbit_eV": 3.53}, "measured": ["Measured on LaGaS2O (Pbcm): band gap 3.0 eV (diffuse reflectance)."], "structure": {"cell": {"a": 5.909, "b": 11.695, "c": 5.845}, "sites": [["La", "4a", 0.0011, 0.103, 0], ["Ga", "4a", 0.0758, 0.4009, 0.4155], ["O", "4a", 0.2495, 0.9991, 0.2479], ["S", "4a", 0.0091, 0.7745, 0.0024], ["S", "4a", 0.048, 0.4197, 0.0204]], "relaxed_in": "r²SCAN", "starting_structure": "a guess, made by putting other elements into another crystal's structure, and relaxing or resizing it with learned potentials"}, "ground_state": {"method": "r²SCAN", "program": "dft", "energy_above_hull_meV_per_atom": 0, "band_gap_eV": 2.88, "magnetic_order": "none"}, "notes_on_the_results": {"notes": ["The gap with spin–orbit coupling is HSE06's, less the 0.04 eV that the coupling takes from the gap in r²SCAN on this structure.", "The remaining notes are on the crystal's structure and ground state.", "Learned potentials relaxed some other structures of this formula and put them higher, and DFT didn't calculate them, so one may still be lower."]}, "run_times": {"this_property": ["HSE06 single point with band energies (20 atoms, 24 k-points, bands at 3 k-points): 42 s on 16 vCPUs (AMD EPYC).", "r²SCAN+SOC single point with band energies (20 atoms, 24 k-points, with a search for the band edges over many further k-points): 2.9 min on 16 vCPUs (AMD EPYC).", "Together these used 58 vCPU-minutes.", "Of these, the runs added for a study of the band edges with spin–orbit coupling (methods run: r²SCAN+SOC) used 47 vCPU-minutes.", "A calculation may also rest on runs that weren't added for it."]}}